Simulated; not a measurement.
{"formula": "Sc6GaSi2", "space_group": "Immm", "property": "relaxed structure and formation energy", "method": {"name": "r²SCAN", "program": "dft", "known_error": "On alloys and other crystals with few anions or none in our tests, it missed measured formation enthalpies by 0.05 eV per atom and volumes by 1.5% on average. Its competing phases and elements may have used any of our builds. Put on one zero, their energies agreed within 0.13 meV per atom in nine of ten, but about one magnetic run in fifty ended in another state."}, "notes": ["A learned potential took the relaxation's first steps, and DFT finished it. No distortion of lower symmetry was looked for, except any that an order of spins or orbitals brings, so the crystal may be unstable against one.", "The hull is built from a list of measured and predicted phases of these elements, in the same method. Most of those were relaxed by a learned potential and then loosely by DFT, which in a few left the potential's cell as it was.", "In our tests the cohesive energies of 22 transition metals missed by 0.4 eV per atom on average, and a compound carries its elements' errors in proportion.", "The states at the Fermi level are averaged over about 0.1 eV.", "A label such as Sc1 counts that element's sites, in the structure's order.", "The formation energy is relative to hcp Sc (ferromagnetic in r²SCAN, unlike the real metal; the moments lower that metal by about 40 meV per Sc atom), α-Ga and diamond Si.", "Our list of phases has no other structure of this formula, so none was compared."], "caution": "Some of these results are doubtful; see the notes after them.", "structure": {"cell": {"a": 8.711, "b": 8.849, "c": 9.576}, "sites": [["Sc", "8l", 0, 0.2944, 0.3244], ["Sc", "8m", 0.1959, 0, 0.2478], ["Sc", "8n", 0.1809, 0.2736, 0], ["Ga", "2a", 0, 0, 0], ["Ga", "2c", 0.5, 0.5, 0], ["Si", "4e", 0.3522, 0, 0], ["Si", "4j", 0.5, 0, 0.3773]], "relaxed_in": "r²SCAN", "before_relaxation": {"source": "a calculated one from the Alexandria database", "space_group": "Immm", "cell": {"a": 8.717, "b": 8.859, "c": 9.568}, "sites": [["Sc", "8l", 0, 0.2939, 0.3239], ["Sc", "8m", 0.1969, 0, 0.2485], ["Sc", "8n", 0.1813, 0.2735, 0], ["Ga", "2a", 0, 0, 0], ["Ga", "2c", 0.5, 0.5, 0], ["Si", "4e", 0.3523, 0, 0], ["Si", "4j", 0.5, 0, 0.3772]]}}, "values": {"formation_energy_eV_per_atom": -0.625, "energy_above_hull_meV_per_atom": 36, "cohesive_energy_eV_per_atom": 4.66, "band_gap_eV": 0.0, "states_at_fermi_level_per_eV_per_atom": 0.59, "unenhanced_sommerfeld_coefficient_mJ_per_K2_per_mol_of_atoms": 1.39, "density_g_per_cm3": 3.56, "volume_Å3_per_atom": 20.5, "magnetic_order": "antiferromagnetic", "kind_of_order_is_decided_in_this_method": false, "net_moment_μB_per_formula_unit": 0.0, "dimensions_of_bonding": 3, "is_polar": false, "nearest_neighbours_Å": {"Si–Si": 2.35, "Sc–Si": 2.65, "Sc–Ga": 2.89}, "neighbours": {"Sc1": "3 Si (1 at 2.65 and 2 at 2.79 Å), 1 Ga at 3.10 Å and 9 Sc at 3.20 to 3.49 Å", "Sc2": "2 Si at 2.74 and 2.93 Å, 2 Ga at 2.92 and 2.96 Å and 9 Sc at 3.20 to 3.41 Å", "Sc3": "3 Si (2 at 2.81 and 1 at 2.84 Å), 2 Ga at 2.89 and 3.43 Å and 9 Sc at 3.15 to 3.49 Å", "Ga1": "8 Sc (4 at 2.89 and 4 at 2.92 Å) and 2 Si at 3.07 Å", "Ga2": "12 Sc (4 at 2.96, 4 at 3.10 and 4 at 3.43 Å) [icosahedron]", "Si1": "1 Si at 2.57 Å, 8 Sc (2 at 2.74, 4 at 2.79 and 2 at 2.84 Å) and 1 Ga at 3.07 Å", "Si2": "1 Si at 2.35 Å and 8 Sc (2 at 2.65, 4 at 2.81 and 2 at 2.93 Å)"}, "lowest_mixture_of_other_formulas": [{"formula": "Sc5Si3", "space_group": "P6_3/mcm", "share_of_atoms": 0.593, "formation_energy_eV_per_atom": -0.81, "structure_is_from": "the Materials Project"}, {"formula": "Sc2Ga", "space_group": "P6_3/mmc", "share_of_atoms": 0.333, "formation_energy_eV_per_atom": -0.543, "structure_is_by_analogy": true}, {"formula": "Sc", "share_of_atoms": 0.074}], "energy_above_that_mixture_meV_per_atom": 36}, "notes_on_the_results": {"notes": ["The relaxed crystal is itself among the listed phases, one from Alexandria.", "The magnetic order is undecided, since the lowest states are too close to rank with confidence. Only some starts reach its moments, and DFT often gives such a metal moments that the real one lacks, so this one's may not be real."]}, "run_times": {"relaxation_and_ground_state": ["The learned potential PET-MAD, first guess at the structure, which DFT may not use (18 atoms): 13 s on 4 vCPUs (AMD EPYC).", "r²SCAN single point, 2 runs (18 atoms): 14 s (96 k-points, light settings) and 26 s (3×3×3 k-mesh, spin-polarised) on 4 vCPUs (AMD EPYC).", "r²SCAN single point, 54 runs: from 13 s (18 atoms, 256 k-points) to 1.7 min (36 atoms, 48 k-points, spin-polarised, light settings) on 16 vCPUs (AMD EPYC), summing to 39 min.", "r²SCAN relaxation, 3 runs: from 17 s (18 atoms, 108 k-points, 4 steps) to 2.0 min (36 atoms, 128 k-points, spin-polarised, 4 steps) on 16 vCPUs (AMD EPYC), summing to 3.1 min.", "r²SCAN single point with band energies (36 atoms, 128 k-points, bands at 102 k-points, spin-polarised): 2.6 min on 16 vCPUs (AMD EPYC).", "Together these used 12 vCPU-hours."]}}